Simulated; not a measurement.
{"formula": "NiPd2Sb4", "space_group": "C2/m", "property": "Bader charges", "method": {"name": "r²SCAN, with Bader's analysis of the density", "program": "our DFT code", "known_error": "In our tests on over 100 crystals, our DFT code's and VASP's mean charges of an element differed by 0.01 e in the median, and by about 0.3 e at most, in perchlorates, where our DFT code's match a calculation with all the electrons."}, "notes": ["A Bader charge is not an oxidation state: in a salt it's usually smaller, and in an alloy it also counts how the atoms share the space.", "Our own script averages the atoms' charges, and gives any maximum of the density on a bond between two like atoms of a non-metal or metalloid to those atoms.", "Electrons between the atoms, as in an electride, count as an atom's unless the density has a maximum there.", "The values leave out spin–orbit coupling."], "structure": {"cell": {"a": 12.537, "b": 3.992, "c": 6.849, "beta": 121.43}, "sites": [["Ni", "2a", 0, 0, 0], ["Pd", "4i", 0.2612, 0, 0.2774], ["Sb", "4i", 0.1056, 0, 0.4434], ["Sb", "4i", 0.379, 0, 0.0371]], "relaxed_in": "r²SCAN", "starting_structure": "a calculated one from the Alexandria database"}, "values": {"mean_charges_e": {"Ni": -0.18, "Pd": -0.48, "Sb": 0.28}, "mean_basin_volumes_Å3": {"Ni": 12.9, "Pd": 19.2, "Sb": 23.7}}, "ground_state": {"method": "r²SCAN", "program": "our DFT code", "energy_above_hull_meV_per_atom": 35, "magnetic_order": "none"}, "run_times": {"this_property": ["Our DFT code, r²SCAN single point with Bader charges (7 atoms, 648 k-points): 14 s on 16 vCPUs (AMD EPYC)."]}}